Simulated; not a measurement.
{"formula": "Pr2Cu2O5", "space_group": "Pbam", "property": "refractive index and optical absorption", "method": {"name": "r²SCAN by independent particles, moved to HSE06's gap, without excitons, local fields, phonons or spin–orbit coupling", "program": "our DFT code", "known_error": "We have no test on magnets or with 4f electrons held in the core, and in our tests on 54 other crystals with direct gaps over 1.2 eV, it missed the refractive index measured below the gap by 3% on average."}, "notes": ["The onsets share the error of HSE06's gap. In our tests on nine magnetic oxides of copper, HSE06's gap was always wider than the measured one, by 1.4 eV on average.", "The remaining notes are on the crystal's structure and ground state.", "Pr is calculated as trivalent, with its 4f electrons held in the core, so their moment and levels are left out. Its PAW file is pslibrary's, regenerated with an added f projector that was set by agreement with VASP.", "Pr's filled 4f level can really lie above the anions' bands, and narrow the gap greatly.", "r²SCAN can choose the wrong magnetic order, or give one to a crystal that really has none."], "caution": "Some of these results are doubtful; see the notes after them.", "structure": {"cell": {"a": 5.634, "b": 10.236, "c": 3.8}, "sites": [["Pr", "4g", 0.1595, 0.147, 0], ["Cu", "4h", 0.1944, 0.4026, 0.5], ["O", "2b", 0, 0, 0.5], ["O", "4g", 0.2215, 0.399, 0], ["O", "4h", 0.0791, 0.7095, 0.5]], "relaxed_in": "r²SCAN", "starting_structure": "a calculated one from the Materials Project"}, "values": {"refractive_index_at_long_wavelengths": 2.39, "electronic_permittivity": 5.71, "refractive_index_at_589_nm": 2.55, "refractive_index_at_589_nm_by_polarisation": {"along a": 2.48, "along b": 2.37, "along c": 2.77}, "birefringence_at_long_wavelengths": 0.291, "birefringence_at_589_nm": 0.4, "abbe_number": 9.9, "onset_of_direct_absorption_at_1_per_μm_eV": 3.34, "onset_above_band_gap_eV": 0.17, "onset_of_direct_absorption_at_10_per_μm_eV": 3.48, "direct_absorption_at_589_nm_per_μm": 0, "efficiency_of_an_ideal_solar_cell_0.5_μm_thick_by_direct_absorption_percent": 1.9}, "ground_state": {"method": "r²SCAN", "program": "our DFT code", "energy_above_hull_meV_per_atom": 15, "magnetic_order_without_4f_moments": "antiferromagnetic"}, "notes_on_the_results": {"notes": ["Every transition is moved up by 2.22 eV, which makes the least direct gap 3.34 eV, as in HSE06. The band gap in HSE06 is 3.17 eV, and without phonons nothing is absorbed between the two.", "The transition across r²SCAN's least direct gap is weak: its Kane energy 2|p|²/m is 0.10 eV, as a mean over polarisations (0.29 along a, 0.00 along b and 0.00 along c). The first transition at that point whose mean Kane energy is 1 eV or more lies 3.02 eV higher.", "Some polarisation reaches 1 per μm at 3.34 eV, and at 3.44 eV all of them do, a spread of 0.10 eV. By axis, it is first reached at 3.34 eV along a, 3.38 eV along b and 3.44 eV along c.", "Up to 10 eV, the mean ε₂, smoothed, has a peak of 14 at 3.7 eV.", "Sunlight (AM1.5G) offers 1.1 mA/cm² above the band gap of 3.17 eV, of which a film 500 nm thick on a mirror, with no reflection at its front, absorbs 0.7 by direct transitions. With only the radiative loss of a perfect absorber with that gap, a film's efficiency would be 1.9%. That is as uncertain as the absorption near the edge.", "The shift exceeds the gap that it corrects, so the strength of the absorption near the edge is uncertain. Where that absorption is strong, the index is uncertain too, even at long wavelengths. In a magnet one shift for all transitions is crude, and those within an ion's own shell, which colour many such crystals, are missing. The 4f electrons of Pr are held in the core, so every transition from or to them is missing, and the real crystal can absorb light below these onsets.", "The remaining notes are on the crystal's structure and ground state.", "Without a U, the gap in r²SCAN of a compound with moments on an open d shell can be several times too narrow."]}, "run_times": {"this_property": ["Our DFT code, HSE06 single point with band energies (36 atoms, 16 k-points, bands at 6 k-points, spin-polarised): 19 min on 16 vCPUs (AMD EPYC).", "Our DFT code, r²SCAN single point with independent-particle optics, 2 runs (36 atoms, 90 k-points, spin-polarised): 72 s (1 k-point for the optics, 85 empty bands) and 61 min (139 empty bands) on 16 vCPUs (AMD EPYC).", "Together these used 22 vCPU-hours."]}}